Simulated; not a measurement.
{"formula": "GaAs", "space_group": "F-43m", "property": "the gap and the moments in a hybrid functional", "method": {"name": "a hybrid functional, starting from the crystal as relaxed in r²SCAN", "program": "dft", "settings": {"hybrid": "r2SCANh"}, "run_in": "r²SCANh", "as_run": ["The DFT code calculated the crystal as relaxed in r²SCAN, with no atom moved, in r²SCANh, which has 10% exact exchange at every range, with the rest of exchange and correlation from r²SCAN."], "in_general": "Bands and any moments are made self-consistent in the hybrid from the ground state's magnetic order, with atoms held and without spin–orbit coupling. The less a crystal screens, the more exact exchange it needs. In our tests against 125 nonmagnetic solids' measured gaps, HSE06 was mostly nearer where PBE0 gave under 5 eV, which averaged 0.5 too wide. PBE0 was nearer above. Beyond 6.5 eV both fell short. The DFT code gives the levels and the moments, and our own scripts find the band edges among them."}, "notes": ["The DFT code calculated the crystal as relaxed in r²SCAN, with no atom moved, in r²SCANh, which has 10% exact exchange at every range, with the rest of exchange and correlation from r²SCAN."], "values": {"band_gap_by_r²SCANh_in_eV": 1.44}, "structure": {"cell": {"a": 5.666}, "sites": [["Ga", "4a", 0, 0, 0], ["As", "4c", 0.25, 0.25, 0.25]], "relaxed_in": "r²SCAN", "starting_structure": "a measured one from the Crystallography Open Database"}, "notes_on_the_results": {"notes": ["Band gap (r²SCANh): 1.44 eV, direct, at Γ. r²SCAN's own gap is 0.96 eV, and direct."]}, "run_times": {"this_calculation": ["r²SCANh single point (2 atoms, 7×7×7 k-mesh): 3 s on 16 vCPUs (Intel Xeon).", "r²SCANh single point with band energies (2 atoms, 7×7×7 k-mesh, bands at 1 k-point): 20 s on 16 vCPUs (Intel Xeon).", "Together these used 6.1 vCPU-minutes."]}}